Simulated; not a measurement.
{"material": "amorphous Zr₁O₁.₇₁N₀.₁₉ on 3C-SiC", "family": "amorphous insulators on silicon, germanium and other cubic channels", "design": {"channel": "3C-SiC", "host": "Zr", "guest": null, "share": 0.2, "nitrogen": 0.1}, "what": "one periodic stack of amorphous Zr₁O₁.₇₁N₀.₁₉ and 3C-SiC(001), with two interfaces", "formula": "Zr28C60N8O64Si70", "method": "A stack is periodic, with two abrupt interfaces on 3C-SiC(001), and has no native oxide, interlayer, hydrogen or fixed charge. Both of the channel's faces end in Si. The insulator has just enough extra anions to take the electrons of the faces' cut bonds. The insulator was melted and quenched between the faces by the learned potential PET-MAD, with every mass set to 25 u, under restraints that keep the channel whole, its back bonds free of anions, the anions apart and the film unpolarised. Then r²SCAN relaxed it for up to about eight steps at one k-point, with the channel's inner planes held, and lined up the two sides by the potentials at their atoms. The insulator's edges are medians over 6 cells of the glass alone, which PET-MAD quenched and r²SCAN relaxed. They are from PBE0 with 1/ε∞ of exact exchange, in one snapshot of PET-MAD's zero-point and 300 K vibrations. The channel's edges are HSE06's at r²SCAN's lattice, with the valence edge raised as spin–orbit coupling raises r²SCAN's. The code is our DFT code, but for the channel's lattice and spin–orbit shift and the glass's ε∞, which are VASP's.", "check_against_measurements": {"summary": "This method failed its check, against internal photoemission from one group on 12 channels and photoemission from seven groups on silicon. Between channels, a change in the insulator's conduction edge over the channel's valence edge was 0.68 eV off (root mean square), where 0.5 was allowed and predicting no change gives 0.70. A change of insulator was 0.69 eV off for electrons, against 0.64, and 0.87 for holes, against 0.92. Without silica, both were about twice as far off as predicting no change. Against internal photoemission, the conduction edges of insulators other than silica lay 0.5 eV too low on silicon, on average, and 0.5 eV too high on germanium. Barriers for holes were 0.7 eV too high on average, and Al₂O₃'s and HfO₂'s on silicon 0.9 to 2.3 eV too high. Nine of the alloy channels weren't compared, SiGe among them. The channel's gap, which the barrier for electrons subtracts, is unchecked, as are the density, the permittivity and the bonds.", "properties": {}}, "caveats": ["The potential feels no long-range field, and it sets where the ions near the interface end up, and so the interface's dipole. Melting eight pairs again in r²SCAN moved their mean barriers by up to 0.7 eV, and the standard errors leave that out.", "A stack has a gap if r²SCAN gives it over 0.3 eV at its one k-point. The others are averaged in, and the mean is unsound if they are the majority.", "By our own rule, a cell is partly crystallised if its cations' strongest Bragg peak is over half a perfect crystal's. Glassy ones have 0.15 to 0.4 of it, and some lie between.", "The hybrid's gaps of these glasses can miss those of real films by about 2 eV either way. Silica's is 9.9 eV against a measured 8.9 (Afanas'ev and Stesmans, 2000)."], "this_stack": {"electron_barrier_ev": 1.452, "hole_barrier_ev": 1.062, "r2scan_gap_at_one_k_point_ev": 2.497}, "mean_of_all_stacks": {"electron_barrier_ev": 1.655, "hole_barrier_ev": 0.86, "percent_with_a_gap": 100.0}, "partly_crystallised": false, "strongest_bragg_peak_of_the_cations": 0.346, "mean_atom_of_the_channel_faces": {"bonds_to_insulator_anions": 2.0, "bonds_to_insulator_cations": 0.0, "bonds_along_the_face": 0.0, "share_with_under_four_bonds": 0.0}, "largest_force_left_ev_angstrom": 0.156, "quench_ps": 13.8, "structure_from_learned_potential": {"lattice_angstrom": [[8.708, 4.354, 0.0], [-4.354, 8.708, 0.0], [0.0, 0.0, 29.61]], "sites_fractional": [["Si", 0.9985, 0.0005, 0.438], ["Si", 0.2869, 0.0974, 0.4357], ["Si", 0.2131, 0.4057, 0.438], ["Si", 0.4798, 0.4981, 0.4398], ["Si", 0.4158, 0.8049, 0.4368], ["Si", 0.7041, 0.901, 0.4398], ["Si", 0.5641, 0.1983, 0.4437], ["Si", 0.9254, 0.3007, 0.4439], ["Si", 0.7716, 0.6017, 0.4456], ["Si", 0.1324, 0.7062, 0.4427], ["C", 0.248, 0.2512, 0.4015], ["C", 0.3503, 0.9498, 0.4021], ["C", 0.4515, 0.6515, 0.4019], ["C", 0.5408, 0.3486, 0.4045], ["C", 0.6469, 0.0547, 0.4072], ["C", 0.75, 0.7485, 0.4046], ["C", 0.8474, 0.4508, 0.4113], ["C", 0.9492, 0.1523, 0.404], ["C", 0.0546, 0.8468, 0.406], ["C", 0.1528, 0.5554, 0.4038], ["Si", 0.0989, 0.201, 0.3662], ["Si", 0.2007, 0.8983, 0.3664], ["Si", 0.3011, 0.6015, 0.3662], ["Si", 0.3982, 0.2996, 0.366], ["Si", 0.501, 0.0017, 0.3669], ["Si", 0.6011, 0.6995, 0.3664], ["Si", 0.6969, 0.3979, 0.3698], ["Si", 0.7968, 0.1029, 0.3683], ["Si", 0.9019, 0.7971, 0.3682], ["Si", 0.9991, 0.5033, 0.3693], ["C", 0.15, 0.05, 0.3309], ["C", 0.45, 0.15, 0.3309], ["C", 0.35, 0.45, 0.3309], ["C", 0.65, 0.55, 0.3309], ["C", 0.55, 0.85, 0.3309], ["C", 0.85, 0.95, 0.3309], ["C", 0.75, 0.25, 0.3309], ["C", 0.05, 0.35, 0.3309], ["C", 0.95, 0.65, 0.3309], ["C", 0.25, 0.75, 0.3309], ["Si", 0.0, 0.0, 0.2941], ["Si", 0.3, 0.1, 0.2941], ["Si", 0.2, 0.4, 0.2941], ["Si", 0.5, 0.5, 0.2941], ["Si", 0.4, 0.8, 0.2941], ["Si", 0.7, 0.9, 0.2941], ["Si", 0.6, 0.2, 0.2941], ["Si", 0.9, 0.3, 0.2941], ["Si", 0.8, 0.6, 0.2941], ["Si", 0.1, 0.7, 0.2941], ["C", 0.25, 0.25, 0.2573], ["C", 0.35, 0.95, 0.2573], ["C", 0.45, 0.65, 0.2573], ["C", 0.55, 0.35, 0.2573], ["C", 0.65, 0.05, 0.2573], ["C", 0.75, 0.75, 0.2573], ["C", 0.85, 0.45, 0.2573], ["C", 0.95, 0.15, 0.2573], ["C", 0.05, 0.85, 0.2573], ["C", 0.15, 0.55, 0.2573], ["Si", 0.1, 0.2, 0.2206], ["Si", 0.2, 0.9, 0.2206], ["Si", 0.3, 0.6, 0.2206], ["Si", 0.4, 0.3, 0.2206], ["Si", 0.5, 1.0, 0.2206], ["Si", 0.6, 0.7, 0.2206], ["Si", 0.7, 0.4, 0.2206], ["Si", 0.8, 0.1, 0.2206], ["Si", 0.9, 0.8, 0.2206], ["Si", 1.0, 0.5, 0.2206], ["C", 0.15, 0.05, 0.1838], ["C", 0.45, 0.15, 0.1838], ["C", 0.35, 0.45, 0.1838], ["C", 0.65, 0.55, 0.1838], ["C", 0.55, 0.85, 0.1838], ["C", 0.85, 0.95, 0.1838], ["C", 0.75, 0.25, 0.1838], ["C", 0.05, 0.35, 0.1838], ["C", 0.95, 0.65, 0.1838], ["C", 0.25, 0.75, 0.1838], ["Si", 0.0, 0.0, 0.147], ["Si", 0.3, 0.1, 0.147], ["Si", 0.2, 0.4, 0.147], ["Si", 0.5, 0.5, 0.147], ["Si", 0.4, 0.8, 0.147], ["Si", 0.7, 0.9, 0.147], ["Si", 0.6, 0.2, 0.147], ["Si", 0.9, 0.3, 0.147], ["Si", 0.8, 0.6, 0.147], ["Si", 0.1, 0.7, 0.147], ["C", 0.25, 0.25, 0.1103], ["C", 0.35, 0.95, 0.1103], ["C", 0.45, 0.65, 0.1103], ["C", 0.55, 0.35, 0.1103], ["C", 0.65, 0.05, 0.1103], ["C", 0.75, 0.75, 0.1103], ["C", 0.85, 0.45, 0.1103], ["C", 0.95, 0.15, 0.1103], ["C", 0.05, 0.85, 0.1103], ["C", 0.15, 0.55, 0.1103], ["Si", 0.0964, 0.1979, 0.0713], ["Si", 0.201, 0.8969, 0.0735], ["Si", 0.3007, 0.5974, 0.0736], ["Si", 0.3987, 0.3004, 0.073], ["Si", 0.4994, 0.002, 0.0735], ["Si", 0.598, 0.7037, 0.0741], ["Si", 0.698, 0.4042, 0.0739], ["Si", 0.8032, 0.1044, 0.0717], ["Si", 0.9015, 0.8033, 0.0735], ["Si", 0.9987, 0.4986, 0.0734], ["C", 0.1514, 0.0441, 0.0354], ["C", 0.4493, 0.1512, 0.0359], ["C", 0.3465, 0.4487, 0.0353], ["C", 0.646, 0.5559, 0.0374], ["C", 0.5499, 0.8535, 0.0366], ["C", 0.8566, 0.9552, 0.0333], ["C", 0.7474, 0.2582, 0.0358], ["C", 0.0429, 0.3485, 0.0327], ["C", 0.9499, 0.6514, 0.0386], ["C", 0.252, 0.7448, 0.0368], ["Si", 0.0199, 0.9709, 0.9952], ["Si", 0.3007, 0.0972, 1.0], ["Si", 0.1975, 0.3961, 0.9971], ["Si", 0.4983, 0.5026, 0.0005], ["Si", 0.4004, 0.7993, 0.0007], ["Si", 0.6986, 0.9094, 0.0007], ["Si", 0.5984, 0.2052, 0.0002], ["Si", 0.8774, 0.3346, 0.9961], ["Si", 0.7936, 0.6214, 0.0033], ["Si", 0.1044, 0.6806, 0.0015], ["O", 0.662, 0.1462, 0.585], ["O", 0.3511, 0.9478, 0.9746], ["Zr", 0.4167, 0.8372, 0.7], ["O", 0.6899, 0.4783, 0.5587], ["O", 0.6944, 0.1118, 0.7673], ["O", 0.4245, 0.7838, 0.781], ["Zr", 0.1296, 0.7188, 0.6404], ["O", 0.8688, 0.5349, 0.8763], ["O", 0.4847, 0.2971, 0.7393], ["O", 0.964, 0.4121, 0.7961], ["Zr", 0.9765, 0.1805, 0.9013], ["Zr", 0.7106, 0.0513, 0.697], ["O", 0.1211, 0.192, 0.7796], ["O", 0.8593, 0.2544, 0.9486], ["Zr", 0.6335, 0.461, 0.719], ["Zr", 0.638, 0.6631, 0.539], ["O", 0.7347, 0.502, 0.6564], ["O", 0.2063, 0.5712, 0.8439], ["N", 0.2297, 0.5554, 0.6122], ["O", 0.0755, 0.3516, 0.465], ["N", 0.3396, 0.4645, 0.4714], ["Zr", 0.5618, 0.2559, 0.8023], ["N", 0.9278, 0.2842, 0.5859], ["Zr", 0.8946, 0.1859, 0.7893], ["O", 0.7624, 0.9125, 0.6487], ["O", 0.1896, 0.5013, 0.756], ["Zr", 0.6027, 0.9552, 0.5967], ["O", 0.1744, 0.8994, 0.8124], ["O", 0.5948, 0.4702, 0.791], ["O", 0.0228, 0.766, 0.8792], ["Zr", 0.4365, 0.5962, 0.6258], ["O", 0.0898, 0.3406, 0.8775], ["O", 0.0074, 0.6909, 0.7838], ["O", 0.7466, 0.7624, 0.9748], ["N", 0.5067, 0.0205, 0.6628], ["O", 0.1162, 0.9383, 0.6469], ["N", 0.3469, 0.7889, 0.6366], ["O", 0.7514, 0.7745, 0.822], ["O", 0.5597, 0.8444, 0.4665], ["O", 0.0562, 0.8178, 0.9744], ["Zr", 0.2502, 0.95, 0.5872], ["O", 0.8404, 0.4883, 0.9741], ["O", 0.97, 0.6881, 0.6873], ["O", 0.6252, 0.8728, 0.7274], ["O", 0.2198, 0.7663, 0.717], ["O", 0.9191, 0.7052, 0.601], ["Zr", 0.2329, 0.5884, 0.5384], ["O", 0.0293, 0.4236, 0.6674], ["O", 0.9469, 0.9969, 0.7539], ["N", 0.1429, 0.5414, 0.9652], ["O", 0.6343, 0.2548, 0.4879], ["O", 0.1653, 0.3942, 0.5491], ["O", 0.8156, 0.667, 0.4942], ["Zr", 0.9523, 0.8091, 0.5395], ["Zr", 0.7386, 0.2864, 0.5454], ["O", 0.836, 0.3539, 0.7266], ["O", 0.0204, 0.0012, 0.5437], ["Zr", 0.9798, 0.5191, 0.7309], ["O", 0.2502, 0.2449, 0.9732], ["O", 0.0373, 0.0531, 0.948], ["Zr", 0.219, 0.7008, 0.7827], ["O", 0.3145, 0.0294, 0.7313], ["Zr", 0.1846, 0.351, 0.6217], ["Zr", 0.4193, 0.2024, 0.682], ["O", 0.5491, 0.3543, 0.9746], ["O", 0.3973, 0.367, 0.6397], ["O", 0.4345, 0.948, 0.5597], ["O", 0.4194, 0.1373, 0.4656], ["O", 0.6188, 0.5511, 0.4672], ["Zr", 0.0586, 0.5738, 0.8961], ["O", 0.7462, 0.3017, 0.8297], ["O", 0.856, 0.9448, 0.4653], ["O", 0.5057, 0.6221, 0.6932], ["O", 0.9088, 0.133, 0.6782], ["O", 0.6519, 0.2506, 0.6764], ["O", 0.4349, 0.6187, 0.5507], ["Zr", 0.0867, 0.0469, 0.702], ["O", 0.7363, 0.8548, 0.549], ["N", 0.9179, 0.0692, 0.846], ["O", 0.8832, 0.237, 0.4932], ["Zr", 0.789, 0.5247, 0.8159], ["O", 0.281, 0.7616, 0.4666], ["O", 0.451, 0.6517, 0.9744], ["Zr", 0.1787, 0.3817, 0.8144], ["Zr", 0.85, 0.3193, 0.6516], ["O", 0.204, 0.2061, 0.6766], ["O", 0.4893, 0.045, 0.8182], ["Zr", 0.7909, 0.707, 0.6526], ["O", 0.614, 0.7147, 0.6077], ["O", 0.3514, 0.2638, 0.8225], ["O", 0.7783, 0.5962, 0.7449], ["O", 0.648, 0.0559, 0.9746], ["O", 0.0641, 0.6659, 0.4906], ["O", 0.1428, 0.0564, 0.4647], ["Zr", 0.6001, 0.8819, 0.793], ["Zr", 0.9556, 0.8621, 0.8254], ["N", 0.153, 0.7748, 0.5665], ["Zr", 0.0579, 0.2109, 0.5387], ["Zr", 0.2854, 0.0629, 0.7966], ["O", 0.2132, 0.1611, 0.5842]]}, "structure_after_r2scan": {"lattice_angstrom": [[8.708, 4.354, 0.0], [-4.354, 8.708, 0.0], [0.0, 0.0, 29.61]], "sites_fractional": [["Si", 0.9996, 0.9988, 0.4391], ["Si", 0.2883, 0.0972, 0.4363], ["Si", 0.2127, 0.4049, 0.4399], ["Si", 0.4811, 0.4972, 0.4413], ["Si", 0.4186, 0.807, 0.437], ["Si", 0.7045, 0.9004, 0.4397], ["Si", 0.5662, 0.1971, 0.4443], ["Si", 0.9239, 0.2963, 0.446], ["Si", 0.7737, 0.5949, 0.4429], ["Si", 0.1389, 0.705, 0.4441], ["C", 0.2479, 0.2515, 0.4025], ["C", 0.3509, 0.9506, 0.4021], ["C", 0.453, 0.6506, 0.4029], ["C", 0.5409, 0.3482, 0.4052], ["C", 0.6486, 0.0548, 0.4069], ["C", 0.7503, 0.7468, 0.4046], ["C", 0.8481, 0.4457, 0.4105], ["C", 0.9501, 0.1508, 0.4049], ["C", 0.0561, 0.845, 0.407], ["C", 0.1542, 0.554, 0.4048], ["Si", 0.0989, 0.2011, 0.3669], ["Si", 0.2013, 0.8983, 0.3669], ["Si", 0.302, 0.6013, 0.3668], ["Si", 0.398, 0.2995, 0.3666], ["Si", 0.5016, 0.0023, 0.3671], ["Si", 0.601, 0.6989, 0.3667], ["Si", 0.6967, 0.3965, 0.3697], ["Si", 0.7981, 0.1029, 0.3686], ["Si", 0.9027, 0.7967, 0.3686], ["Si", 0.0002, 0.5018, 0.3696], ["C", 0.15, 0.05, 0.3309], ["C", 0.45, 0.15, 0.3309], ["C", 0.35, 0.45, 0.3309], ["C", 0.65, 0.55, 0.3309], ["C", 0.55, 0.85, 0.3309], ["C", 0.85, 0.95, 0.3309], ["C", 0.75, 0.25, 0.3309], ["C", 0.05, 0.35, 0.3309], ["C", 0.95, 0.65, 0.3309], ["C", 0.25, 0.75, 0.3309], ["Si", 0.0, 0.0, 0.2941], ["Si", 0.3, 0.1, 0.2941], ["Si", 0.2, 0.4, 0.2941], ["Si", 0.5, 0.5, 0.2941], ["Si", 0.4, 0.8, 0.2941], ["Si", 0.7, 0.9, 0.2941], ["Si", 0.6, 0.2, 0.2941], ["Si", 0.9, 0.3, 0.2941], ["Si", 0.8, 0.6, 0.2941], ["Si", 0.1, 0.7, 0.2941], ["C", 0.25, 0.25, 0.2573], ["C", 0.35, 0.95, 0.2573], ["C", 0.45, 0.65, 0.2573], ["C", 0.55, 0.35, 0.2573], ["C", 0.65, 0.05, 0.2573], ["C", 0.75, 0.75, 0.2573], ["C", 0.85, 0.45, 0.2573], ["C", 0.95, 0.15, 0.2573], ["C", 0.05, 0.85, 0.2573], ["C", 0.15, 0.55, 0.2573], ["Si", 0.1, 0.2, 0.2206], ["Si", 0.2, 0.9, 0.2206], ["Si", 0.3, 0.6, 0.2206], ["Si", 0.4, 0.3, 0.2206], ["Si", 0.5, 1.0, 0.2206], ["Si", 0.6, 0.7, 0.2206], ["Si", 0.7, 0.4, 0.2206], ["Si", 0.8, 0.1, 0.2206], ["Si", 0.9, 0.8, 0.2206], ["Si", 1.0, 0.5, 0.2206], ["C", 0.15, 0.05, 0.1838], ["C", 0.45, 0.15, 0.1838], ["C", 0.35, 0.45, 0.1838], ["C", 0.65, 0.55, 0.1838], ["C", 0.55, 0.85, 0.1838], ["C", 0.85, 0.95, 0.1838], ["C", 0.75, 0.25, 0.1838], ["C", 0.05, 0.35, 0.1838], ["C", 0.95, 0.65, 0.1838], ["C", 0.25, 0.75, 0.1838], ["Si", 0.0, 0.0, 0.147], ["Si", 0.3, 0.1, 0.147], ["Si", 0.2, 0.4, 0.147], ["Si", 0.5, 0.5, 0.147], ["Si", 0.4, 0.8, 0.147], ["Si", 0.7, 0.9, 0.147], ["Si", 0.6, 0.2, 0.147], ["Si", 0.9, 0.3, 0.147], ["Si", 0.8, 0.6, 0.147], ["Si", 0.1, 0.7, 0.147], ["C", 0.25, 0.25, 0.1103], ["C", 0.35, 0.95, 0.1103], ["C", 0.45, 0.65, 0.1103], ["C", 0.55, 0.35, 0.1103], ["C", 0.65, 0.05, 0.1103], ["C", 0.75, 0.75, 0.1103], ["C", 0.85, 0.45, 0.1103], ["C", 0.95, 0.15, 0.1103], ["C", 0.05, 0.85, 0.1103], ["C", 0.15, 0.55, 0.1103], ["Si", 0.0966, 0.1974, 0.0714], ["Si", 0.2007, 0.8967, 0.0734], ["Si", 0.301, 0.5974, 0.0738], ["Si", 0.3996, 0.2995, 0.0734], ["Si", 0.4998, 0.0013, 0.0736], ["Si", 0.5983, 0.7029, 0.0742], ["Si", 0.699, 0.4031, 0.0736], ["Si", 0.8035, 0.1039, 0.0716], ["Si", 0.9023, 0.8027, 0.0732], ["Si", 0.9985, 0.4978, 0.0731], ["C", 0.1509, 0.0437, 0.0357], ["C", 0.4501, 0.1501, 0.0366], ["C", 0.3486, 0.4479, 0.0366], ["C", 0.6466, 0.5554, 0.0379], ["C", 0.5503, 0.8527, 0.0371], ["C", 0.8571, 0.9547, 0.0336], ["C", 0.7491, 0.2569, 0.0356], ["C", 0.0433, 0.3473, 0.0333], ["C", 0.9506, 0.6504, 0.0384], ["C", 0.2521, 0.7444, 0.0371], ["Si", 0.0193, 0.9723, 0.9951], ["Si", 0.3013, 0.0954, 0.0011], ["Si", 0.2005, 0.3929, 0.9995], ["Si", 0.4992, 0.5019, 0.0016], ["Si", 0.4008, 0.7984, 0.0016], ["Si", 0.6992, 0.9082, 0.0015], ["Si", 0.599, 0.2042, 0.001], ["Si", 0.8798, 0.3311, 0.9951], ["Si", 0.7942, 0.6194, 0.0036], ["Si", 0.105, 0.681, 0.0013], ["O", 0.6406, 0.0792, 0.5799], ["O", 0.3517, 0.9465, 0.9756], ["Zr", 0.4923, 0.7834, 0.7032], ["O", 0.6515, 0.422, 0.5742], ["O", 0.7501, 0.0572, 0.7701], ["O", 0.4902, 0.7426, 0.7828], ["Zr", 0.2221, 0.6869, 0.6487], ["O", 0.9251, 0.4959, 0.8811], ["O", 0.5587, 0.25, 0.7408], ["O", 0.0218, 0.3661, 0.7997], ["Zr", 0.9845, 0.1759, 0.8972], ["Zr", 0.7873, 0.98, 0.6933], ["O", 0.1807, 0.1444, 0.775], ["O", 0.8696, 0.2536, 0.9472], ["Zr", 0.6897, 0.4256, 0.7263], ["Zr", 0.6794, 0.6106, 0.542], ["O", 0.7975, 0.4616, 0.6653], ["O", 0.2717, 0.525, 0.8438], ["N", 0.2963, 0.515, 0.6157], ["O", 0.0742, 0.3516, 0.4673], ["N", 0.341, 0.4622, 0.4737], ["Zr", 0.6207, 0.203, 0.8052], ["N", 0.9105, 0.2458, 0.5857], ["Zr", 0.952, 0.1386, 0.7863], ["O", 0.8511, 0.8521, 0.6461], ["O", 0.2417, 0.4555, 0.757], ["Zr", 0.58, 0.8837, 0.597], ["O", 0.2366, 0.8531, 0.8119], ["O", 0.6488, 0.4184, 0.7986], ["O", 0.0862, 0.7287, 0.8794], ["Zr", 0.5068, 0.5298, 0.6263], ["O", 0.1393, 0.3059, 0.8794], ["O", 0.0742, 0.6531, 0.7824], ["O", 0.7461, 0.7614, 0.9758], ["N", 0.5782, 0.9591, 0.6666], ["O", 0.1874, 0.9049, 0.6507], ["N", 0.4283, 0.7392, 0.6405], ["O", 0.8166, 0.745, 0.8254], ["O", 0.56, 0.8504, 0.4653], ["O", 0.057, 0.8188, 0.975], ["Zr", 0.2159, 0.9367, 0.5823], ["O", 0.838, 0.485, 0.9753], ["O", 0.0337, 0.6285, 0.6812], ["O", 0.7026, 0.8137, 0.7292], ["O", 0.2872, 0.7225, 0.7187], ["O", 0.893, 0.6096, 0.5755], ["Zr", 0.2614, 0.5712, 0.5441], ["O", 0.086, 0.3646, 0.67], ["O", 0.9998, 0.9532, 0.7523], ["N", 0.1521, 0.5378, 0.9676], ["O", 0.637, 0.2521, 0.4886], ["O", 0.1662, 0.3873, 0.5553], ["O", 0.8347, 0.6414, 0.491], ["Zr", 0.9564, 0.7759, 0.5373], ["Zr", 0.7192, 0.2366, 0.5512], ["O", 0.8884, 0.3029, 0.732], ["O", 0.0385, 0.9711, 0.5434], ["Zr", 0.0339, 0.479, 0.733], ["O", 0.2531, 0.2434, 0.9754], ["O", 0.034, 0.0543, 0.9479], ["Zr", 0.2848, 0.6557, 0.7844], ["O", 0.3876, 0.9866, 0.7337], ["Zr", 0.2454, 0.3127, 0.6272], ["Zr", 0.4956, 0.1483, 0.6836], ["O", 0.5485, 0.3536, 0.9757], ["O", 0.4604, 0.3141, 0.6413], ["O", 0.4068, 0.9228, 0.5643], ["O", 0.4207, 0.1368, 0.4662], ["O", 0.6239, 0.5454, 0.4684], ["Zr", 0.1173, 0.5382, 0.8961], ["O", 0.8093, 0.2475, 0.8371], ["O", 0.8562, 0.9407, 0.466], ["O", 0.5563, 0.5594, 0.6976], ["O", 0.9798, 0.0891, 0.678], ["O", 0.717, 0.1818, 0.674], ["O", 0.4695, 0.6164, 0.5516], ["Zr", 0.1553, 0.0165, 0.706], ["O", 0.735, 0.8161, 0.5481], ["N", 0.9869, 0.0324, 0.8446], ["O", 0.8825, 0.2294, 0.4951], ["Zr", 0.8434, 0.4665, 0.8219], ["O", 0.2855, 0.7656, 0.4671], ["O", 0.4517, 0.6506, 0.9755], ["Zr", 0.2333, 0.3365, 0.8153], ["Zr", 0.8987, 0.2709, 0.6547], ["O", 0.279, 0.1636, 0.6786], ["O", 0.5471, 0.0009, 0.8227], ["Zr", 0.862, 0.6487, 0.6399], ["O", 0.664, 0.6707, 0.6134], ["O", 0.4065, 0.2186, 0.8219], ["O", 0.8398, 0.5457, 0.7557], ["O", 0.6479, 0.0547, 0.9755], ["O", 0.0822, 0.662, 0.4935], ["O", 0.1442, 0.0565, 0.4654], ["Zr", 0.6686, 0.8459, 0.7943], ["Zr", 0.0174, 0.824, 0.8255], ["N", 0.1484, 0.7302, 0.5786], ["Zr", 0.0558, 0.2168, 0.5401], ["Zr", 0.348, 0.0167, 0.7983], ["O", 0.2061, 0.1484, 0.5858]]}, "definitions": "The barrier for holes is the channel's valence edge less the insulator's, and that for electrons is the insulator's conduction edge less the channel's. By our own rule, the glass's valence edge passes over one filled level for every 20 anions, which in oxides usually puts it 0.2 to 0.7 eV under the highest, and with nitrogen can put it further. Its conduction edge passes over up to as many empty levels that are spread over fewer than ten atoms.", "run_times": ["r²SCAN and HSE06 on the channel's crystal in our DFT code (8 atoms): 9 s on 16 vCPUs (AMD EPYC).", "melt, quench and vibrations of the glass with PET-MAD, 6 runs (99 atoms): 1,173 to 2,043 s each on 4 vCPUs (AMD EPYC, Intel Xeon).", "r²SCAN relaxation of the glass in our DFT code, 6 runs (99 atoms): 108 to 392 s each on 16 vCPUs (AMD EPYC).", "levels of the glass in our DFT code, once with HSE06 and twice with dielectric-dependent PBE0, 6 runs (99 atoms): 217 to 528 s each on 16 vCPUs (AMD EPYC, Intel Xeon).", "melt and quench of the insulator on the channel with PET-MAD, 10 runs (230 atoms): 842 to 1,362 s each on 16 vCPUs (AMD EPYC).", "r²SCAN relaxation of the stack in our DFT code, 10 runs (230 atoms): 89 to 198 s each on 16 vCPUs (AMD EPYC, Intel Xeon)."]}